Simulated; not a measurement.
{"formula": "CaGaSn2", "space_group": "P4/mmm", "property": "Mössbauer parameters", "of": {"nucleus": "119Sn"}, "method": {"name": "r²SCAN", "program": "dft", "known_error": "In our tests its isomer shifts missed 27 measured ones by 0.12 mm/s on average, and its splittings were typically a quarter off, and too large for tin(II)."}, "notes": ["The parameters are for atoms at rest. Velocities are for the γ ray of 23.87 keV. The splitting has the sign of eQVzz, for the excited level's tabulated quadrupole moment Q of −132 mb (Stone, IAEA, INDC(NDS)-0833, 2021).", "The isomer shift is against CaSnO₃ or SnO₂, from the density at the nucleus by a straight line that is fitted to the measured shifts of 27 sites. How well it ranks similar crystals hasn't been tested.", "Spin–orbit coupling is left out, which can move the gradients at and beside Sn. In our tests it moved some heavy elements' by next to nothing, and Bi's in Bi₂Se₃ by over half.", "The remaining notes are on the crystal's structure and ground state.", "r²SCAN puts grey tin, the reference for Sn, about 0.1 eV per atom too far below white tin, the metal (against the real difference in Mehl et al., arXiv:2010.07168). So a metal's formation energy can be about 0.1 eV too high for each Sn atom, as our fit to measured intermetallics also finds, with a wide scatter. That changes its energy above the hull only where elemental Sn is a competing phase."], "values": {"sites": {"Sn": {"isomer_shift_mm_per_s": 2.39, "quadrupole_splitting_mm_per_s": -1.05, "Vzz_1e21_V_per_m2": 11.9, "asymmetry": 0.64, "Vzz_axis": "at right angles to c"}}}, "structure": {"cell": {"a": 4.515, "c": 4.817}, "sites": [["Ca", "1a", 0, 0, 0], ["Ga", "1c", 0.5, 0.5, 0], ["Sn", "2e", 0, 0.5, 0.5]], "relaxed_in": "r²SCAN", "starting_structure": "a calculated one from the Alexandria database"}, "ground_state": {"method": "r²SCAN", "program": "dft", "energy_above_hull_meV_per_atom": 114, "magnetic_order": "none"}, "notes_on_the_results": {"notes": ["By Löwdin's projections, Sn's valence shell holds 1.47 s and 2.56 p electrons, of which the p orbital along the axis of Vzz holds 0.74 electrons, and the two across it 0.91 each on average. These counts move charge from anions to cations, so they compare only between sites with like neighbours, and to about 0.03 electron. In our tests an imbalance of under 0.2 electron followed the gradient poorly. In a few test crystals an s electron was worth about +3.6 mm/s of shift, and a p electron −0.4."]}, "run_times": {"this_property": ["r²SCAN single point with electric field gradients (4 atoms, 10,140 k-points): 17 s on 16 vCPUs (AMD EPYC).", "r²SCAN single point with electric field gradients (4 atoms, 3,888 k-points): 22 s on 4 vCPUs (AMD EPYC).", "r²SCAN single point (4 atoms, 2,178 k-points): 22 s on 4 vCPUs (AMD EPYC).", "Together these used 7.5 vCPU-minutes."]}}